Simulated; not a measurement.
{"material": "amorphous Ge₂₃Sb₂₃Ga₁₃Se₄₁", "nominal_atomic_percent": {"Ga": 13.0, "Ge": 23.0, "Sb": 23.0, "Se": 41.0}, "how_its_cells_were_made": "A learned potential (a NEP) cooled 6 melts of about 100 atoms (starting temperature 1200 K) at 0.7 K/ps, under 0.3 GPa, and another, PET-MAD, annealed them. VASP, in r²SCAN+rVV10 without spin, then relaxed each glass's atoms and volume at 0 K. The melts were cooled under a load, which was chosen to bring six trial glasses near their measured densities. So fast a quench leaves more disorder than a real glass has, and the composition may really crystallise or unmix.", "cells": 6, "density": {"method": "The volume that VASP's r²SCAN+rVV10 gave after the learned potential's quench.", "known_error": "It was about 4% under the measured density in 32 chalcogenide glasses and films.", "g_per_cm3": 5.13}, "thermal_conductivity": {"method": "Calculated by the harmonic theory of Allen and Feldman, in r²SCAN+rVV10 without spin, by our plane-wave PAW DFT code. That relaxed each cell's atoms again at its volume, to 0.003 eV/Å, and found its force constants by perturbation theory, at 420 eV and Γ. They were interpolated to 4×4×4 wavevectors, with the long-ranged forces of the Born charges. Those forces are left out in cells 2, 3, 4, 5 and 6, where the filled and empty levels at that k-point, which may be a defect's, lie within 0.5 eV, and the levels there are smeared by 0.05 eV. A mode's diffusivity sums its couplings to the others by the heat flux, and we gave that sum's delta function a Gaussian's standard deviation of 0.41 to 0.42 meV, which is four spacings of the lower half of the modes. The modes have Bose–Einstein statistics, and the structure is frozen at every temperature. Anharmonicity, the long free paths of sound waves, any electrons' heat and a film's interfaces are left out.", "known_error": "It usually reads low, and it failed its check on changes. For about 35 chalcogenide glasses and films at room temperature, it gave a median of about 0.75 of the measured value, and 0.6 to 1.15 for eight in ten. Most bulk selenides read about 0.7, as did Ge₂Sb₂Te₅, the best-measured film, while one laboratory's films and two Te-rich glasses mostly read high. It followed the changes among bulk Ge–Ga–Se glasses, but among like tellurides it did worse than assuming none. Other temperatures are unchecked, and many such glasses soften or crystallise below 600 K.", "numerical_tests": "In tests on about ten chalcogenide cells, another k-point moved the value at 300 K by up to 4%, and the recommended 500 eV by about 1% at most. Leaving out the Born charges' forces lowered it by 2 to 6%. VASP's force constants, with our own sum, gave 7% more in one cell. Twice the atoms moved GeSe₂'s by −1 ± 3%.", "at_300_k_w_per_m_k": 0.179, "its_standard_error_over_the_cells": 0.003, "by_cell_at_300_k_w_per_m_k": {"1": 0.171, "2": 0.168, "3": 0.185, "4": 0.186, "5": 0.184, "6": 0.179}, "thermal_diffusivity_at_300_k_mm2_per_s": 0.126, "by_temperature_w_per_m_k": {"100 K": 0.161, "150 K": 0.171, "200 K": 0.176, "250 K": 0.178, "300 K": 0.179, "400 K": 0.18, "500 K": 0.181, "600 K": 0.181}}, "minimum_thermal_conductivity": {"method": "Cahill and Pohl's formula, for comparison, with the speeds of sound from Voigt's averages of VASP's r²SCAN+rVV10 elastic constants. For those a learned potential proposed how the ions follow a strain.", "known_error": "It reads high. For about 35 chalcogenides, the value at 300 K was a median 1.3 times the measured one, and 1.1 to 2.1 for eight in ten. Such cells' Young's moduli average about 14% under the measured ones, so the speeds are probably a little low.", "longitudinal_and_transverse_speeds_km_per_s": [2.84, 1.6], "at_300_k_w_per_m_k": 0.36, "at_high_temperature_w_per_m_k": 0.37}, "thermodynamics": {"method": "Our harmonic sums over the same r²SCAN+rVV10 modes of our DFT code, at constant volume.", "known_error": "They weren't checked against measurements. They leave out anharmonicity, expansion, the glass transition and the configurational entropy.", "heat_capacity_j_per_g_k": {"100 K": 0.206, "150 K": 0.244, "200 K": 0.262, "250 K": 0.271, "300 K": 0.276, "400 K": 0.282, "500 K": 0.285, "600 K": 0.286}, "vibrational_entropy_at_300_k_j_per_k_and_mole_of_atoms": 40.7, "zero_point_energy_mev_per_atom": 25.6}, "vibrations": {"method": "Our sums over the same harmonic r²SCAN+rVV10 modes and Allen–Feldman diffusivities of our DFT code, with the cells pooled. A participation ratio is 1 where all atoms share a mode's energy equally.", "known_error": "They weren't checked against measurements. In four cells of various glasses, VASP's wavenumbers agreed within about 5 cm⁻¹ (root mean square). So small a cell describes the lowest band poorly, and overstates a localised mode's participation ratio.", "columns": ["per cent of the modes", "their mean diffusivity in mm²/s", "per cent of the conductivity at 300 K", "their mean participation ratio at Γ", "per cent of the infrared intensity at Γ, by the Born charges of cell 1"], "by_wavenumber_per_cm": {"0 to 20": [1.1, 0.854, 7.5, 0.27, 0.1], "20 to 40": [6.6, 0.36, 19.8, 0.42, 1.0], "40 to 60": [10.8, 0.252, 22.5, 0.47, 2.3], "60 to 80": [12.3, 0.19, 19.2, 0.48, 3.8], "80 to 100": [10.8, 0.143, 12.6, 0.47, 4.7], "100 to 120": [7.0, 0.099, 5.6, 0.36, 3.6], "120 to 140": [4.7, 0.05, 1.9, 0.23, 1.9], "140 to 160": [6.7, 0.043, 2.3, 0.2, 9.1], "160 to 180": [7.2, 0.041, 2.3, 0.2, 6.7], "180 to 200": [6.8, 0.037, 2.0, 0.19, 7.7], "200 to 220": [7.1, 0.03, 1.6, 0.16, 10.1], "220 to 240": [6.6, 0.026, 1.3, 0.15, 14.1], "240 to 260": [5.8, 0.021, 0.9, 0.12, 14.6], "260 to 280": [4.3, 0.015, 0.5, 0.09, 14.7], "280 to 300": [2.2, 0.007, 0.1, 0.05, 4.7], "300 to 320": [0.1, 0.001, 0.0, 0.03, 0.9]}}, "run_times": ["r²SCAN+rVV10 relaxation, perturbation theory with a field and Allen–Feldman sums in our DFT code (100 atoms): 3,161 s on 16 vCPUs (AMD EPYC).", "r²SCAN+rVV10 relaxation, perturbation theory and Allen–Feldman sums in our DFT code, 5 runs (100 atoms): 3,059 to 4,347 s each on 16 vCPUs (AMD EPYC)."]}